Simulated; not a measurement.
{"formula": "LaCoNiP2", "space_group": "I-4m2", "property": "magnetic ground state among collinear orders", "method": {"name": "r²SCAN", "program": "dft", "known_error": "On metals of V to Ni other than oxides and halides in our tests, it told rightly whether a magnet has a net moment or is an antiferromagnet in 82 of 96, made strong magnets' net moments 14% too large on average, and gave moments to 13 of 22 that have no magnetic order. Its competing phases and elements may have used one too. Put on one zero, their energies agreed within 0.13 meV per atom in nine of ten, but about one magnetic run in fifty ended in another state."}, "notes": ["The moments are spins alone, and a site's is that within a sphere whose radius is about 0.4 of its atom's shortest bond.", "The polarisation is averaged over about 0.1 eV.", "Moments that are too large can reverse the polarisation's sign, as they do in iron.", "r²SCAN puts the magnetic metals Cr, Fe and Co too low in energy beside many of their compounds, so one that has been made can seem unstable, most of all where that element is among its competing phases.", "In our tests r²SCAN made most magnetic metals' net moments too large, a few by over half. A weak moment can be several times too large, and even a large one may not be real."], "caution": "Some of these results are doubtful; see the notes after them.", "values": {"magnetic_order": "ferromagnetic", "kind_of_order_is_decided_in_this_method": true, "net_moment_μB_per_formula_unit": 1.72, "magnetisation_T": 0.25, "site_moments_μB": {"La": 0.03, "Co": 1.2, "Ni": 0.38, "P": 0.04}, "spin_polarisation_at_fermi_level_percent": 6, "list_of_orders": [{"order": "parallel spins", "energy_meV_per_magnetic_atom": 0}, {"order": "spins opposed in none of the Co–Co pairs at 3.81 Å and all at 6.18 Å", "energy_meV_per_magnetic_atom": 7.3}, {"order": "spins opposed in 1/4 of the Co–Co pairs at 3.81 Å and 1/4 at 6.18 Å", "energy_meV_per_magnetic_atom": 49}, {"order": "spins opposed in all of the Co–Co pairs at 3.81 Å and half at 6.18 Å", "energy_meV_per_magnetic_atom": 66}]}, "structure": {"cell": {"a": 3.809, "c": 11.115}, "sites": [["La", "2a", 0, 0, 0], ["Co", "2c", 0, 0.5, 0.25], ["Ni", "2d", 0, 0.5, 0.75], ["P", "4e", 0, 0, 0.3554]], "relaxed_in": "r²SCAN", "starting_structure": "a calculated one from the Alexandria database"}, "ground_state": {"method": "r²SCAN", "program": "dft", "energy_above_hull_meV_per_atom": 10}, "notes_on_the_results": {"notes": ["By their coarse meshes of k-points, the list's energies can be several meV off.", "This is the lowest state found from seven collinear starts. The list's distances and energies, per Co, are from rougher runs with fewer k-points, on the structure relaxed from parallel spins. With the two compared states relaxed and with the full k-points, the best other state lies 5.6 meV per Co higher. The list leaves out further states, from +97 up."]}}